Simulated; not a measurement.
{"formula": "HfRh", "space_group": "Immm", "property": "relaxed structure and formation energy", "method": {"name": "r²SCAN", "program": "dft", "known_error": "On alloys and other crystals with few anions or none in our tests, it missed measured formation enthalpies by 0.05 eV per atom and volumes by 1.5% on average. Its competing phases and elements may have used any of our builds. Put on one zero, their energies agreed within 0.13 meV per atom in nine of ten, but about one magnetic run in fifty ended in another state."}, "notes": ["A learned potential took the relaxation's first steps, and DFT finished it. No distortion of lower symmetry was looked for, except any that an order of spins or orbitals brings, so the crystal may be unstable against one.", "The values with spin–orbit coupling rest on a further run, with no atom moved. All the others leave it out.", "The hull is built from a list of measured and predicted phases of these elements, in the same method. Most of those were relaxed by a learned potential and then loosely by DFT, which in a few left the potential's cell as it was.", "In our tests the cohesive energies of 22 transition metals missed by 0.4 eV per atom on average, and a compound carries its elements' errors in proportion.", "The states at the Fermi level are averaged over about 0.1 eV.", "A label such as Hf1 counts that element's sites, in the structure's order.", "The formation energy is relative to hcp Hf and fcc Rh."], "values": {"formation_energy_eV_per_atom": -0.94, "energy_above_hull_meV_per_atom": 6, "cohesive_energy_eV_per_atom": 6.84, "band_gap_eV": 0.0, "states_at_fermi_level_per_eV_per_atom": 0.43, "unenhanced_sommerfeld_coefficient_mJ_per_K2_per_mol_of_atoms": 1.01, "density_g_per_cm3": 13.3, "volume_Å3_per_atom": 17.57, "magnetic_order": "none", "formation_energy_with_spin_orbit_eV_per_atom": -0.945, "band_gap_with_spin_orbit_eV": 0.0, "states_at_fermi_level_with_spin_orbit_per_eV_per_atom": 0.43, "dimensions_of_bonding": 3, "is_polar": false, "nearest_neighbours_Å": {"Hf–Rh": 2.7}, "neighbours": {"Hf1": "8 Rh (4 at 2.70 and 4 at 2.71 Å) and 6 Hf (2 at 3.22 and 4 at 3.42 Å)", "Hf2": "7 Rh (1 at 2.71, 4 at 2.75 and 2 at 3.09 Å) and 8 Hf (2 at 3.22, 2 at 3.42 and 4 at 3.51 Å)", "Rh1": "8 Hf (4 at 2.71 and 4 at 3.09 Å) and 6 Rh (4 at 3.07 and 2 at 3.22 Å)", "Rh2": "7 Hf (2 at 2.70, 1 at 2.71 and 4 at 2.75 Å) and 2 Rh at 3.07 Å"}, "lowest_mixture_of_other_formulas": [{"formula": "Hf3Rh4", "space_group": "R-3", "share_of_atoms": 0.636, "formation_energy_eV_per_atom": -0.936, "structure_is_from": "Alexandria"}, {"formula": "Hf5Rh3", "space_group": "P4/mmm", "share_of_atoms": 0.364, "formation_energy_eV_per_atom": -0.712, "structure_is_from": "Alexandria"}], "energy_above_that_mixture_meV_per_atom": -85}, "measured": ["Measured on HfRh (phase not stated): Sommerfeld coefficient 1.25 mJ/(K²·mol of atoms) (annealed 2 h at 1300 °C, low-temperature specific heat).", "Measured on HfRh (phase not stated): Sommerfeld coefficient 1.25 mJ/(K²·mol of atoms) (annealed 2 h at 1300 C, low-temperature specific heat).", "Measured on HfRh (phase not stated): band gap 0 eV (a metal, no gap).", "Measured on HfRh (Pm-3m): formation enthalpy -191.6 kJ/mol, or -0.9929 eV/atom (experimental value quoted from Topor and Kleppa).", "Measured on HfRh (phase not stated): formation enthalpy -191.6 kJ/mol (standard enthalpy, calorimetry at 1400 K, high-temperature mixing calorimetry).", "Measured on HfRh (Pm-3m): formation enthalpy -192 kJ/mol (give or take 0.023).", "Measured on HfRh (Pm-3m): volume 16.80 Å³/atom (diffraction)."], "structure": {"cell": {"a": 3.224, "b": 4.359, "c": 15.004}, "sites": [["Hf", "2a", 0, 0, 0], ["Hf", "4j", 0.5, 0, 0.3244], ["Rh", "2c", 0.5, 0.5, 0], ["Rh", "4j", 0.5, 0, 0.144]], "relaxed_in": "r²SCAN", "before_relaxation": {"source": "a calculated one from the Alexandria database", "space_group": "Immm", "cell": {"a": 3.275, "b": 4.346, "c": 15.048}, "sites": [["Hf", "2a", 0, 0, 0], ["Hf", "4j", 0.5, 0, 0.324], ["Rh", "2c", 0.5, 0.5, 0], ["Rh", "4j", 0.5, 0, 0.1441]]}}, "notes_on_the_results": {"notes": ["The crystal lies 6 meV per atom above another structure of this formula, one built by analogy with a form of ZrRh, in space group Cmcm. That structure has a formation energy of −0.946 eV per atom and 17.6 Å³ per atom, and is listed with 8 atoms in its primitive cell. On its own mesh of k-points, that structure's gap is zero in r²SCAN.", "No lower state came from starting with parallel spins."]}, "run_times": {"relaxation_and_ground_state": ["The learned potential PET-MAD, first guess at the structure, which DFT may not use (6 atoms): 10 s on 4 vCPUs (Intel Xeon).", "r²SCAN single point, 5 runs (6 atoms): from 15 s (80 k-points, spin-polarised) to 25 s (972 k-points) on 4 vCPUs (Intel Xeon), summing to 1.8 min.", "r²SCAN relaxation (6 atoms, 400 k-points, 5 steps): 34 s on 4 vCPUs (Intel Xeon).", "r²SCAN relaxation (6 atoms, 972 k-points, 4 steps): 11 s on 16 vCPUs (AMD EPYC).", "r²SCAN single point with band energies (6 atoms, 405 k-points, bands at 340 k-points): 7 s on 16 vCPUs (Intel Xeon).", "r²SCAN single point with density of states (6 atoms, 200 k-points, 1,600-point k-mesh for the density of states): 34 s on 4 vCPUs (Intel Xeon).", "r²SCAN+SOC single point with density of states (6 atoms, 200 k-points, 1,600-point k-mesh for the density of states): 21 s on 16 vCPUs (AMD EPYC).", "Together these used 23 vCPU-minutes."]}}